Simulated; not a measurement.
{"material": "SrSnO₃/Ba₀.₅Sr₀.₅HfO₃ on Ba₀.₅Sr₀.₅HfO₃(001)", "family": "junctions of perovskite oxides", "design": {"substrate": "Ba0.5Sr0.5HfO3", "face": "001", "first": "SrSnO3", "second": "Ba0.5Sr0.5HfO3"}, "junction": "SrSnO₃/Ba₀.₅Sr₀.₅HfO₃ on Ba₀.₅Sr₀.₅HfO₃(001)", "structure": "perovskite", "substrate": "Ba₀.₅Sr₀.₅HfO₃", "face": "(001)", "method": {"program": "dft", "version": "0.2.0 for most permittivities and relaxations of superlattices", "settings": "PAW at 520 eV. Each layer is relaxed in r²SCAN as a strained bulk crystal. Its band edges are those of a dielectric-dependent hybrid, which is PBE0 with its share of exact exchange set once to the inverse of the layer's electronic permittivity in r²SCAN. r²SCAN adds the shifts from a finer k-mesh and from spin–orbit coupling. The potentials at the atoms of an r²SCAN superlattice line up the two layers, whose middles are held while the interfaces relax, and the barriers are the mean of its two interfaces'."}, "check_against_measurements": {"summary": "The barrier for holes was compared with five measured junctions (Schafranek et al., 2011; Treske et al., 2015; Baniecki et al., 2017; Kim et al., 2019; Hoffmann et al., 2026), which are too few for a verdict. Two of the five are photoemission values that their authors think 0.3 and 0.4 eV too small, and two more junctions were left out since laboratories disagree. Its mean error was 0.58 eV in a value, more than the measured values' mean size of 0.34 eV, and 0.43 eV in a change between two junctions, which beats predicting no change (0.73 eV) only through one of the five. Two barriers calculated as 1.1 eV were measured as 0.16 and 0.30 eV, and one calculated as −0.54 eV as 0.15 eV. HSE06, which hadn't been chosen beforehand, did better on the same five, with 0.37 eV in a value and 0.16 eV in a change. The barrier for electrons did worse than predicting no change, with a mean error of 1.2 eV on six junctions, whose values were derived from valence offsets and gaps, or from tunnelling fits that their authors call underestimates (Kim et al., 2017 and 2019; Cho et al., 2021). Alloys and the gaps are unchecked.", "properties": {"barrier for holes": {"bar": "missed, with too few cases, an error in a change of 0.43 eV, against a bar of 0.35 and 0.73 for predicting no change, and an error in a value of 0.58 eV, against a bar of 0.17", "least_change_taken_as_resolved": "0.75 eV"}}, "failed": {"barrier for electrons": "an error in a change of 0.83 eV, against a bar of 0.13 and 0.27 for predicting no change"}}, "warnings": "An alloy is one small ordered cell, the interfaces are undoped, and the atoms don't vibrate. Whether a layer could be grown, or would relax its strain, separate or take another structure, is untested. Each bulk layer keeps a centre of inversion, so a ferroelectric is calculated unpolarised. The superlattice's free planes can polarise. In five junctions with a titanate, barring their moves in the plane changed the r²SCAN line-up by up to 0.05 eV. Relaxed in the DFT code's r²SCAN, eleven alloys' lattice constants lay from 0.1% below to 0.8% above the interpolated ones, so an alloy's strains can be out by that much. Two B cations in equal amounts are in rock-salt order, whose gap may be far from a random alloy's. The layers share an AO plane at one interface and a BO₂ plane at the other, and the barriers are the mean of the two. Those planes leave no charge even where the cations' valences differ, so any electron gas is left out.", "definitions": "The barrier for electrons is the second layer's conduction edge less the first's, and that for holes is the first's valence edge less the second's. Of the four methods, the last is the result, and the only one that the check against measurements speaks of. The substrate only sets the lattice in the plane. Strain is positive under tension, against a lattice that in an alloy is interpolated linearly between calculated ones.", "barriers_from_the_first_layer_into_the_second_eV": {"r²SCAN": {"electrons": 2.054, "holes": 0.013}, "HSE06": {"electrons": 2.268, "holes": -0.082}, "dielectric-dependent hybrid": {"electrons": 2.278, "holes": -0.139}, "that hybrid with spin–orbit coupling": {"electrons": 2.214, "holes": -0.137}}, "calculated_alignment": "staggered (type II)", "layers": [{"material": "SrSnO₃", "is_an_ordered_model_of_an_alloy": false, "strains_along_the_cell_vectors_in_the_plane_percent": [2.11, 2.11], "principal_strains_in_the_plane_percent": [2.11, 2.11], "strain_along_the_growth_percent": -1.54, "mean_bonds_A": {"Sn–O": 2.079}, "mean_B_O_B_angles_degrees": {"in the plane": 159.9, "across the plane": 155.2}, "electronic_permittivity_r2scan": 4.07, "share_of_exact_exchange": 0.246, "orbitals_of_the_edges_r2scan": {"valence": {"O 2p": 0.992, "Sr 4p": 0.005}, "conduction": {"O 2s": 0.223, "O 2p": 0.232, "Sn 5s": 0.447, "Sr 4s": 0.007, "Sr 5s": 0.091}}, "gap_eV": {"r²SCAN": 2.35, "HSE06": 3.237, "dielectric-dependent hybrid": 3.918, "that hybrid with spin–orbit coupling": 3.923}, "structure_before_relaxing_A": {"symbols": ["O", "O", "O", "O", "O", "O", "O", "O", "O", "O", "O", "O", "Sn", "Sn", "Sn", "Sn", "Sr", "Sr", "Sr", "Sr"], "cell": [[5.844, 0.0, 0.0], [0.0, 5.844, 0.0], [0.0, 0.0, 7.993028]], "positions": [[1.3149, 1.6071, -0.199814], [4.2369, 1.3149, 0.199814], [1.6071, 4.5291, -0.199814], [4.5291, 4.2369, 0.199814], [0.292216, 0.0, 1.998257], [2.629784, 2.922, 1.998257], [1.3149, 1.6071, 4.196328], [4.2369, 1.3149, 3.796699], [1.6071, 4.5291, 4.196328], [4.5291, 4.2369, 3.796699], [-0.292216, 0.0, 5.994771], [3.214216, 2.922, 5.994771], [0.0, 0.0, 0.0], [2.922, 2.922, 0.0], [0.0, 0.0, 3.996514], [2.922, 2.922, 3.996514], [2.922, 0.0, 1.998257], [0.0, 2.922, 1.998257], [2.922, 0.0, 5.994771], [0.0, 2.922, 5.994771]]}, "structure_after_relaxing_A": {"symbols": ["O", "O", "O", "O", "O", "O", "O", "O", "O", "O", "O", "O", "Sn", "Sn", "Sn", "Sn", "Sr", "Sr", "Sr", "Sr"], "cell": [[5.844, 0.0, 0.0], [0.0, 5.844, 0.0], [0.0, 0.0, 7.969591]], "positions": [[1.310072, 1.609363, 7.671844], [4.232072, 1.312637, 0.297747], [1.611928, 4.531363, 7.671844], [4.533928, 4.234637, 0.297747], [0.427445, 0.092458, 1.992398], [2.494555, 3.014458, 1.992398], [1.310072, 1.609363, 4.282543], [4.232072, 1.312637, 3.687048], [1.611928, 4.531363, 4.282543], [4.533928, 4.234637, 3.687048], [5.416555, -0.092458, 5.977193], [3.349445, 2.829542, 5.977193], [0.0, 0.0, -0.0], [2.922, 2.922, -0.0], [0.0, -0.0, 3.984795], [2.922, 2.922, 3.984795], [2.9539, -0.149109, 1.992398], [-0.0319, 2.772891, 1.992398], [2.8901, 0.149109, 5.977193], [0.0319, 3.071109, 5.977193]]}}, {"material": "Ba₀.₅Sr₀.₅HfO₃", "is_an_ordered_model_of_an_alloy": true, "strains_along_the_cell_vectors_in_the_plane_percent": [0.0, 0.0], "principal_strains_in_the_plane_percent": [0.0, 0.0], "strain_along_the_growth_percent": 0.06, "mean_bonds_A": {"Hf–O": 2.083}, "mean_B_O_B_angles_degrees": {"in the plane": 167.6, "across the plane": 164.3}, "electronic_permittivity_r2scan": 4.21, "share_of_exact_exchange": 0.237, "orbitals_of_the_edges_r2scan": {"valence": {"O 2p": 0.997}, "conduction": {"O 2p": 0.016, "Hf 5d": 0.984}}, "gap_eV": {"r²SCAN": 4.418, "HSE06": 5.423, "dielectric-dependent hybrid": 6.058, "that hybrid with spin–orbit coupling": 6.0}, "structure_before_relaxing_A": {"symbols": ["O", "O", "O", "O", "O", "O", "O", "O", "O", "O", "O", "O", "Hf", "Hf", "Hf", "Hf", "Ba", "Sr", "Ba", "Sr"], "cell": [[5.844, 0.0, 0.0], [0.0, 5.844, 0.0], [0.0, 0.0, 8.264]], "positions": [[1.3149, 1.6071, -0.206617], [4.2369, 1.3149, 0.206617], [1.6071, 4.5291, -0.206617], [4.5291, 4.2369, 0.206617], [0.292177, 0.0, 2.066], [2.629823, 2.922, 2.066], [1.3149, 1.6071, 4.338617], [4.2369, 1.3149, 3.925383], [1.6071, 4.5291, 4.338617], [4.5291, 4.2369, 3.925383], [-0.292177, 0.0, 6.198], [3.214177, 2.922, 6.198], [0.0, 0.0, 0.0], [2.922, 2.922, 0.0], [0.0, 0.0, 4.132], [2.922, 2.922, 4.132], [2.922, 0.0, 2.066], [0.0, 2.922, 2.066], [2.922, 0.0, 6.198], [0.0, 2.922, 6.198]]}, "structure_after_relaxing_A": {"symbols": ["O", "O", "O", "O", "O", "O", "O", "O", "O", "O", "O", "O", "Hf", "Hf", "Hf", "Hf", "Ba", "Sr", "Ba", "Sr"], "cell": [[5.844, 0.0, 0.0], [0.0, 5.844, 0.0], [0.0, 0.0, 8.269036]], "positions": [[1.339058, 1.582951, 7.994732], [4.294497, 1.372496, 0.001668], [1.549503, 4.471504, 8.267368], [4.504942, 4.261049, 0.274304], [0.161336, 0.234651, 2.067259], [2.685296, 2.762743, 2.067259], [1.339058, 1.582951, 4.408822], [4.294497, 1.372496, 4.13285], [1.549503, 4.471504, 4.136186], [4.504942, 4.261049, 3.860214], [5.682664, -0.234651, 6.201777], [3.158704, 3.081257, 6.201777], [-0.0, -0.0, 0.0], [2.922, 2.922, 0.0], [-0.0, -0.0, 4.134518], [2.922, 2.922, 4.134518], [2.949366, -0.027577, 2.067259], [0.038569, 2.882416, 2.067259], [2.894634, 0.027577, 6.201777], [-0.038569, 2.961584, 6.201777]]}}], "superlattice": {"thicknesses_A": {"Ba₀.₅Sr₀.₅HfO₃": 22.7, "SrSnO₃": 25.9}, "atoms_held": [1, 3, 6, 8, 11, 14, 17, 20, 23, 26, 29, 31, 34, 36, 39, 42, 45, 48, 51, 53, 56, 59, 63, 66, 70, 73, 76, 79, 82, 85, 89, 92, 95, 98, 102, 105, 108, 111, 115, 118], "structure_before_relaxing_A": {"symbols": ["O", "O", "O", "O", "O", "O", "O", "O", "O", "O", "O", "O", "O", "O", "O", "O", "O", "O", "O", "O", "O", "O", "O", "O", "O", "O", "O", "O", "O", "O", "O", "O", "O", "Hf", "Hf", "Hf", "Hf", "Hf", "Hf", "Hf", "Hf", "Hf", "Hf", "Hf", "Ba", "Ba", "Ba", "Sr", "Sr", "Sr", "Ba", "Ba", "Sr", "Sr", "Sr", "O", "O", "O", "O", "O", "O", "O", "O", "O", "O", "O", "O", "O", "O", "O", "O", "O", "O", "O", "O", "O", "O", "O", "O", "O", "O", "O", "O", "O", "O", "O", "O", "O", "O", "O", "O", "O", "O", "O", "Sn", "Sn", "Sn", "Sn", "Sn", "Sn", "Sn", "Sn", "Sn", "Sn", "Sn", "Sn", "Sn", "Sr", "Sr", "Sr", "Sr", "Sr", "Sr", "Sr", "Sr", "Sr", "Sr", "Sr", "Sr", "Sr"], "cell": [[5.844, 0.0, 0.0], [0.0, 5.844, 0.0], [0.0, 0.0, 48.64102]], "positions": [[1.339058, 1.582951, 48.366716], [1.339058, 1.582951, 7.994732], [1.339058, 1.582951, 16.263768], [4.294497, 1.372496, 8.270704], [4.294497, 1.372496, 16.53974], [1.549503, 4.471504, 48.639352], [1.549503, 4.471504, 8.267368], [1.549503, 4.471504, 16.536404], [4.504942, 4.261049, 8.54334], [4.504942, 4.261049, 16.812376], [0.161336, 0.234651, 2.067259], [0.161336, 0.234651, 10.336295], [0.161336, 0.234651, 18.605331], [2.685296, 2.762743, 2.067259], [2.685296, 2.762743, 10.336295], [2.685296, 2.762743, 18.605331], [1.339058, 1.582951, 4.408822], [1.339058, 1.582951, 12.677858], [1.339058, 1.582951, 20.946894], [4.294497, 1.372496, 4.13285], [4.294497, 1.372496, 12.401886], [4.294497, 1.372496, 20.670922], [1.549503, 4.471504, 4.136186], [1.549503, 4.471504, 12.405222], [1.549503, 4.471504, 20.674258], [4.504942, 4.261049, 3.860214], [4.504942, 4.261049, 12.12925], [4.504942, 4.261049, 20.398286], [5.682664, 5.609349, 6.201777], [5.682664, 5.609349, 14.470813], [3.158704, 3.081257, 6.201777], [3.158704, 3.081257, 14.470813], [3.158704, 3.081257, 22.739849], [0.0, 0.0, -0.0], [0.0, 0.0, 8.269036], [0.0, 0.0, 16.538072], [2.922, 2.922, 8.269036], [2.922, 2.922, 16.538072], [0.0, 0.0, 4.134518], [0.0, 0.0, 12.403554], [0.0, 0.0, 20.67259], [2.922, 2.922, 4.134518], [2.922, 2.922, 12.403554], [2.922, 2.922, 20.67259], [2.949366, 5.816423, 2.067259], [2.949366, 5.816423, 10.336295], [2.949366, 5.816423, 18.605331], [0.038569, 2.882416, 2.067259], [0.038569, 2.882416, 10.336295], [0.038569, 2.882416, 18.605331], [2.894634, 0.027577, 6.201777], [2.894634, 0.027577, 14.470813], [5.805431, 2.961584, 6.201777], [5.805431, 2.961584, 14.470813], [5.805431, 2.961584, 22.739849], [1.310072, 1.609363, 24.4345], [1.310072, 1.609363, 32.404091], [1.310072, 1.609363, 40.373682], [4.232072, 1.312637, 25.029994], [4.232072, 1.312637, 32.999585], [4.232072, 1.312637, 40.969176], [4.232072, 1.312637, 0.297747], [1.611928, 4.531363, 24.4345], [1.611928, 4.531363, 32.404091], [1.611928, 4.531363, 40.373682], [4.533928, 4.234637, 25.029994], [4.533928, 4.234637, 32.999585], [4.533928, 4.234637, 40.969176], [4.533928, 4.234637, 0.297747], [0.427445, 0.092458, 26.724645], [0.427445, 0.092458, 34.694236], [0.427445, 0.092458, 42.663827], [2.494555, 3.014458, 26.724645], [2.494555, 3.014458, 34.694236], [2.494555, 3.014458, 42.663827], [1.310072, 1.609363, 29.01479], [1.310072, 1.609363, 36.984381], [1.310072, 1.609363, 44.953972], [4.232072, 1.312637, 28.419295], [4.232072, 1.312637, 36.388886], [4.232072, 1.312637, 44.358477], [1.611928, 4.531363, 29.01479], [1.611928, 4.531363, 36.984381], [1.611928, 4.531363, 44.953972], [4.533928, 4.234637, 28.419295], [4.533928, 4.234637, 36.388886], [4.533928, 4.234637, 44.358477], [5.416555, 5.751542, 22.739849], [5.416555, 5.751542, 30.70944], [5.416555, 5.751542, 38.679031], [5.416555, 5.751542, 46.648622], [3.349445, 2.829542, 30.70944], [3.349445, 2.829542, 38.679031], [3.349445, 2.829542, 46.648622], [0.0, 0.0, 24.732247], [0.0, 0.0, 32.701838], [0.0, 0.0, 40.671429], [2.922, 2.922, 24.732247], [2.922, 2.922, 32.701838], [2.922, 2.922, 40.671429], [2.922, 2.922, 0.0], [0.0, 0.0, 28.717042], [0.0, 0.0, 36.686633], [0.0, 0.0, 44.656224], [2.922, 2.922, 28.717042], [2.922, 2.922, 36.686633], [2.922, 2.922, 44.656224], [2.9539, 5.694891, 26.724645], [2.9539, 5.694891, 34.694236], [2.9539, 5.694891, 42.663827], [5.8121, 2.772891, 26.724645], [5.8121, 2.772891, 34.694236], [5.8121, 2.772891, 42.663827], [2.8901, 0.149109, 22.739849], [2.8901, 0.149109, 30.70944], [2.8901, 0.149109, 38.679031], [2.8901, 0.149109, 46.648622], [0.0319, 3.071109, 30.70944], [0.0319, 3.071109, 38.679031], [0.0319, 3.071109, 46.648622]]}, "structure_after_relaxing_A": {"symbols": ["O", "O", "O", "O", "O", "O", "O", "O", "O", "O", "O", "O", "O", "O", "O", "O", "O", "O", "O", "O", "O", "O", "O", "O", "O", "O", "O", "O", "O", "O", "O", "O", "O", "Hf", "Hf", "Hf", "Hf", "Hf", "Hf", "Hf", "Hf", "Hf", "Hf", "Hf", "Ba", "Ba", "Ba", "Sr", "Sr", "Sr", "Ba", "Ba", "Sr", "Sr", "Sr", "O", "O", "O", "O", "O", "O", "O", "O", "O", "O", "O", "O", "O", "O", "O", "O", "O", "O", "O", "O", "O", "O", "O", "O", "O", "O", "O", "O", "O", "O", "O", "O", "O", "O", "O", "O", "O", "O", "O", "Sn", "Sn", "Sn", "Sn", "Sn", "Sn", "Sn", "Sn", "Sn", "Sn", "Sn", "Sn", "Sn", "Sr", "Sr", "Sr", "Sr", "Sr", "Sr", "Sr", "Sr", "Sr", "Sr", "Sr", "Sr", "Sr"], "cell": [[5.844, 0.0, 0.0], [0.0, 5.844, 0.0], [0.0, 0.0, 48.64102]], "positions": [[1.408882, 1.54286, 48.391924], [1.339058, 1.582951, 7.994732], [1.34215, 1.574687, 16.273249], [4.294497, 1.372496, 8.270704], [4.305068, 1.383958, 16.597238], [1.573456, 4.474165, 48.45425], [1.549503, 4.471504, 8.267368], [1.543673, 4.465722, 16.483377], [4.504942, 4.261049, 8.54334], [4.495533, 4.263963, 16.808616], [0.228123, 0.137443, 2.078757], [0.161336, 0.234651, 10.336295], [0.219609, 0.167602, 18.612304], [2.606877, 2.858186, 2.063479], [2.685296, 2.762743, 10.336295], [2.62431, 2.846717, 18.617119], [1.343425, 1.56967, 4.399894], [1.339058, 1.582951, 12.677858], [1.347857, 1.598268, 20.946908], [4.305689, 1.386835, 4.057341], [4.294497, 1.372496, 12.401886], [4.276355, 1.346602, 20.537814], [1.533, 4.457157, 4.224069], [1.549503, 4.471504, 12.405222], [1.622077, 4.535828, 20.883599], [4.486791, 4.267894, 3.877133], [4.504942, 4.261049, 12.12925], [4.567913, 4.222882, 20.390831], [5.657592, 5.632773, 6.206476], [5.682664, 5.609349, 14.470813], [3.172899, 3.052734, 6.197062], [3.158704, 3.081257, 14.470813], [3.29981, 2.904565, 22.719967], [0.00791, 0.015518, 0.019978], [0.0, 0.0, 8.269036], [0.002094, -0.014811, 16.542335], [2.922, 2.922, 8.269036], [2.910037, 2.924521, 16.542206], [-0.001451, -0.012476, 4.139457], [0.0, 0.0, 12.403554], [0.004964, 0.017249, 20.684081], [2.90832, 2.925023, 4.133854], [2.922, 2.922, 12.403554], [2.943413, 2.936395, 20.681274], [2.941283, 5.809398, 2.060111], [2.949366, 5.816423, 10.336295], [2.949138, 5.807167, 18.619189], [-0.009426, 2.851922, 2.090877], [0.038569, 2.882416, 10.336295], [0.007993, 2.842031, 18.585908], [2.898116, 0.030391, 6.201436], [2.894634, 0.027577, 14.470813], [5.811208, 2.965843, 6.200072], [5.805431, 2.961584, 14.470813], [5.871452, 3.042566, 22.700183], [1.310357, 1.604726, 24.397373], [1.310072, 1.609363, 32.404091], [1.308674, 1.609278, 40.369413], [4.224388, 1.296924, 24.979896], [4.232072, 1.312637, 32.999585], [4.23081, 1.308891, 40.969709], [4.339363, 1.412493, 0.196549], [1.617065, 4.531576, 24.42657], [1.611928, 4.531363, 32.404091], [1.614135, 4.532285, 40.377167], [4.538851, 4.224237, 25.027299], [4.533928, 4.234637, 32.999585], [4.536211, 4.231088, 40.96993], [4.512665, 4.268965, 0.303381], [0.42494, 0.103562, 26.710851], [0.427445, 0.092458, 34.694236], [0.427387, 0.101609, 42.66256], [2.496686, 2.997448, 26.711455], [2.494555, 3.014458, 34.694236], [2.493196, 3.002382, 42.663949], [1.30793, 1.609711, 29.010847], [1.310072, 1.609363, 36.984381], [1.314269, 1.602386, 44.967982], [4.229434, 1.306185, 28.410058], [4.232072, 1.312637, 36.388886], [4.224406, 1.300747, 44.385226], [1.616395, 4.532524, 29.00033], [1.611928, 4.531363, 36.984381], [1.615238, 4.529087, 44.946398], [4.538191, 4.228445, 28.408136], [4.533928, 4.234637, 36.388886], [4.534378, 4.226095, 44.346168], [5.472322, 5.727641, 22.716692], [5.419531, 5.74901, 30.704593], [5.416555, 5.751542, 38.679031], [5.472214, 5.743636, 46.640286], [3.347476, 2.830337, 30.704907], [3.349445, 2.829542, 38.679031], [3.334644, 2.896694, 46.650317], [0.000692, -0.013967, 24.714602], [0.0, 0.0, 32.701838], [0.000236, -0.0009, 40.670392], [2.922941, 2.919471, 24.715449], [2.922, 2.922, 32.701838], [2.921664, 2.919725, 40.672021], [2.941087, 2.930965, 0.026023], [0.000767, -0.002327, 28.707696], [0.0, 0.0, 36.686633], [0.001719, -0.01306, 44.65134], [2.922792, 2.918421, 28.708068], [2.922, 2.922, 36.686633], [2.921039, 2.918638, 44.658699], [2.956107, 5.69028, 26.708925], [2.9539, 5.694891, 34.694236], [2.955284, 5.690701, 42.664746], [5.813133, 2.764178, 26.710026], [5.8121, 2.772891, 34.694236], [5.811557, 2.766864, 42.664874], [2.903013, 0.134641, 22.729484], [2.88915, 0.147936, 30.704269], [2.8901, 0.149109, 38.679031], [2.910227, 0.12293, 46.633499], [0.033035, 3.070482, 30.70541], [0.0319, 3.071109, 38.679031], [0.030137, 3.032082, 46.672287]]}}, "run_times": ["r²SCAN relaxation of a strained layer in the DFT code, 4 runs (20 atoms): 38 to 240 s each on 16 vCPUs (AMD EPYC).", "r²SCAN bands and permittivity of a strained layer in the DFT code, 2 runs (20 atoms): 68 to 123 s each on 16 vCPUs (AMD EPYC).", "r²SCAN, HSE06, dielectric-dependent hybrid and spin–orbit levels of a strained layer in the DFT code, 2 runs (20 atoms): 215 to 259 s each on 16 vCPUs (AMD EPYC).", "r²SCAN relaxation of the superlattice (120 atoms): 555 s on 16 vCPUs (AMD EPYC)."]}